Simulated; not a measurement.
{"formula": "Sr2RhPtZn", "space_group": "Imm2", "property": "orbital make-up of the electronic states", "method": {"name": "r²SCAN, with Löwdin's projections of the states", "program": "our DFT code", "known_error": "In our tests on 61 crystals, our DFT code and VASP agreed within 0.05 eV on a centre and 1 point on a share nine times in ten, but another choice of orbitals often changes a share by 10 to 60% of itself, and typically moves a centre by 0.1 eV, or by 0.3 for an early metal's d and 0.7 for a metal's p."}, "notes": ["Our DFT code projects the states on free atoms' orbitals, made orthogonal by Löwdin's method, and our own script averages over energy, so counts and shares are approximate.", "A shell's centre is the mean energy of the middle 80% of its filled states, over all its element's atoms, and its marks are the means around their 10% and 90% points. Its count includes its share of the bonds, so a formally empty shell has one too.", "In our tests against measurement (in arXiv:1505.05245 and arXiv:2007.11150), r²SCAN put the d states of Zn and Cd 1.6 to 3.2 eV too high.", "Energies are from the Fermi level, and states are counted down to −12 eV, or −17 for Zn 3d. A shell may have gaps between its marks, so its centre is a mean and needn't be a level. Weight in a distant band can pull a mark far out, and the centre too.", "Densities of states are of both spins, and are converged to about 5%, except beside narrow peaks and in dips. Those at the Fermi level are averaged over about 0.1 eV, so beside a steep edge they take in its tail.", "The rest of the states lies in shells that aren't named, such as most elements' outer s, or in no orbital, as between the atoms. Most metals' empty p shells aren't projected on, so their neighbours' counts and shares take in part of that weight.", "The empty d shell of Sr is projected on for the shares, and not for the counts.", "The d shell of Sr is wide enough to take in part of the neighbours' states, so its weight at the Fermi level can be too high.", "These states are calculated without spin–orbit coupling, which would split Pt 5d."], "values": {"filled_shells": {"Rh 4d": {"electrons_per_atom": 8.9, "centre_eV": -1.72, "lower_mark_eV": -3.2, "upper_mark_eV": -0.8}, "Pt 5d": {"electrons_per_atom": 9.4, "centre_eV": -2.96, "lower_mark_eV": -3.8, "upper_mark_eV": -1.7}, "Zn 3d": {"electrons_per_atom": 10.0, "centre_eV": -7.18, "lower_mark_eV": -7.3, "upper_mark_eV": -7.1}}, "states_at_the_fermi_level_per_eV_per_atom": 0.35, "mean_states_per_eV_per_atom_in_ranges_from_the_fermi_level": {"−1.5 to 0 eV": 0.72, "−0.3 to 0 eV": 0.36, "0 to 0.3 eV": 0.38, "0 to 1.5 eV": 0.5}, "shares_at_the_fermi_level_percent": {"Sr 4d": 30, "Rh 4d": 22, "Pt 5d": 8, "Zn 3d": 1, "the rest": 39}, "states_at_the_fermi_level_per_eV_per_atom_of_its_element": {"Sr 4d": 0.27, "Rh 4d": 0.39, "Pt 5d": 0.14, "Zn 3d": 0.01}}, "structure": {"cell": {"a": 4.273, "b": 9.265, "c": 5.792}, "sites": [["Sr", "4d", 0, 0.3028, 0], ["Rh", "2a", 0, 0, 0.2528], ["Pt", "2a", 0, 0, 0.7435], ["Zn", "2b", 0, 0.5, 0.5085]], "relaxed_in": "r²SCAN", "starting_structure": "a calculated one from the Open Quantum Materials Database"}, "ground_state": {"method": "r²SCAN", "program": "our DFT code", "energy_above_hull_meV_per_atom": 0, "magnetic_order": "none"}, "notes_on_the_results": {"notes": ["Within 1.5 eV of the Fermi level the density of states, per eV and atom and averaged over about 0.1 eV, is highest (1.61) at the lower end of that range. Within 1.5 eV of the Fermi level it is lowest (0.35) at the Fermi level."]}, "run_times": {"this_property": ["Our DFT code, r²SCAN single point with density of states, 2 runs (5 atoms, 9×9×9 k-mesh, 17×17×17 k-mesh for the density of states): 43 to 46 s each on 16 vCPUs (AMD EPYC).", "Of these, the runs added for the analysis of the shells (methods run: r²SCAN) used 11 vCPU-minutes.", "Of these, the runs added for the analysis of the Fermi level (methods run: r²SCAN) used 12 vCPU-minutes.", "A calculation may also rest on runs that weren't added for it."]}}